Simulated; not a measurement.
{"guest": "Sc", "face": "TiSi(210)", "about": "Sc in place of Ti, from the face inwards. That bears on whether it gathers at the face of a growing film of TiSi, or is buried in it. The face was cut from the crystal with a = 6.52, b = 3.63, c = 4.99 Å, with Si and Ti outermost.", "method": "Plane-wave PAW DFT in VASP 6.6.1, with its usual datasets at 450 eV. rev-vdW-DF2 made the structures, from the proposals of the learned potential PET-MAD. RPBE, BEEF-vdW and r²SCAN+rVV10 are single points on those, with all lengths scaled to each one's own lattice. The face is an ideal one, in a small cell with no other defect, and energies are electronic unless they say otherwise. The slab is Ti40Si40, 10.6 Å thick with its lowest 24 atoms held, in a cell of 0.97 nm² by 24 Å. Its k-mesh is 2×2 shifted for structures and 3×4 shifted for energies, which are extrapolated from a Gaussian smearing of 0.2 eV, and have a dipole correction. The slab's runs have no spin, and each state was tested for a magnet from one start in rev-vdW-DF2. Against rev-vdW-DF2's, lengths are +1.0% in RPBE, +0.1% in BEEF-vdW, -0.2% in r²SCAN+rVV10. The guest is counted from solid Sc, and the atom that it replaces from solid Ti, which needn't be in equilibrium with this compound.", "search": "One Ti atom was replaced in each of 4 of its planes. At each site, PET-MAD relaxed 32 starts up to 1.5 Å off the site, and DFT the lowest one or two that stayed within 2.4 Å of it and left the other atoms on theirs. Any structure in which whole planes of the film had slid was set aside, even if lower, since these values are for the unfaulted film. The guest may be lower between the atoms, on top of the face, or where a neighbour has filled the site, none of which is sought here, and nor is any barrier.", "known_errors": ["Our check against measurements, mostly quoted ones, had only lone atoms in pure metals, with no halogen and only two on a lattice site. It added the interstitials' zero-point energies. For the deepest H's energy against the enthalpy of solution in the bulk, in 14 cases (H), rev-vdW-DF2 was off by a mean 0.11 eV (24% of their mean size), and by 21% in the changes between them, which met our mark. The first figure is 42% in RPBE, 52% in BEEF-vdW and 23% in r²SCAN+rVV10. For the face's state against the deepest, beside the enthalpy of segregation, in 15 cases (C, S, Si and H), rev-vdW-DF2 was off by a mean 0.29 eV (23% of their mean size), and by 56% in the changes between them, which missed our mark. The first figure is 25% in RPBE, 25% in BEEF-vdW and 30% in r²SCAN+rVV10. Those on a lattice site were off by 0.70 eV (50%) and 0.75 eV (79%), against measurements that we had marked beforehand as weak.", "In random samples, the differences between a case's states and tops moved by a mean 0.01 eV (1% of their mean size) and at most 0.10 eV, in 174 cases, with two more k-points each way in rev-vdW-DF2. Lone atoms' formation energies then moved by a mean 0.01 eV (1% of their mean size) and at most 0.14 eV, in 171 cases. The Bader charges' grid wasn't tested.", "Our DFT code, a second code with its own datasets, differed on the energies between states and tops by a mean 0.02 eV (1% of their mean size) and at most 0.14 eV, in 122 cases, and in r²SCAN+rVV10 by a mean 0.02 eV (1% of their mean size) and at most 0.15 eV, in 122 cases. It didn't repeat the formation energies.", "On lattice sites, a larger slab moved those differences in rev-vdW-DF2 by a mean 0.11 eV (13% of their mean size) and at most 0.53 eV, in 18 cases, and the formation energies by a mean 0.09 eV (5% of their mean size) and at most 0.59 eV, in 20 cases.", "Between the atoms, a larger slab moved those differences in rev-vdW-DF2 by a mean 0.08 eV (4% of their mean size) and at most 0.37 eV, in 9 cases, and the formation energies by a mean 0.05 eV (4% of their mean size) and at most 0.20 eV, in 9 cases.", "With three times the starts, on the same potential, 1 of 119 states and 1 of 15 tops were new or over 0.05 eV lower."], "sites": [{"site_under_the_outermost_atoms_Å": 0.4, "the_guest_lies": "in the site", "formation_energy_eV": {"rev-vdW-DF2": -0.29, "RPBE": -0.23, "BEEF-vdW": -0.25, "r²SCAN+rVV10": -0.28, "range": "0.06 eV, 23% of their mean size", "signs": "agree"}, "energy_over_that_at_5.1_Å_eV": {"rev-vdW-DF2": -0.47, "RPBE": -0.48, "BEEF-vdW": -0.49, "r²SCAN+rVV10": -0.54, "range": "0.07 eV, 14% of their mean size", "signs": "agree"}, "in_rev-vdW-DF2": {"move_off_the_site_Å": 0.29, "height_over_the_clean_face's_outermost_atoms_Å": -0.13, "nearest_neighbours_Å": {"Si": [2.61, 2.62, 2.68, 2.72, 2.72], "Ti": [3.25, 3.27, 3.29]}, "bader_charge_e": 1.34, "largest_move_of_a_film_atom_Å": 0.11, "it_and_its_neighbours_Å": "Sc 0.00 0.00 -0.13; Si -1.66 1.92 -0.73; Si 2.40 1.03 0.03; Si 0.84 -0.91 -2.51; Si 0.64 -2.58 -0.68; Si -1.64 -2.17 0.00; Ti -3.17 -0.21 -0.85; Ti 0.67 3.12 -0.85; Ti -0.78 0.99 -3.17"}}, {"site_under_the_outermost_atoms_Å": 0.8, "the_guest_lies": "in the site", "formation_energy_eV": {"rev-vdW-DF2": -0.04, "RPBE": 0.02, "BEEF-vdW": 0.0, "r²SCAN+rVV10": 0.01, "range": "0.06 eV, of values near zero", "signs": "too near zero to tell"}, "energy_over_that_at_5.1_Å_eV": {"rev-vdW-DF2": -0.22, "RPBE": -0.23, "BEEF-vdW": -0.23, "r²SCAN+rVV10": -0.25, "range": "0.03 eV, 13% of their mean size", "signs": "agree"}, "in_rev-vdW-DF2": {"move_off_the_site_Å": 0.17, "height_over_the_clean_face's_outermost_atoms_Å": -0.67, "nearest_neighbours_Å": {"Si": [2.65, 2.65, 2.65, 2.66, 2.81, 2.85], "Ti": [3.19, 3.19, 3.25, 3.26, 3.28]}, "bader_charge_e": 1.33, "largest_move_of_a_film_atom_Å": 0.13, "it_and_its_neighbours_Å": "Sc 0.00 0.00 -0.67; Si 2.65 0.00 -0.64; Si -2.35 -1.23 -0.69; Si -0.67 2.46 0.06; Si 0.12 -0.06 -3.33; Si 1.70 -2.13 0.03; Si -2.09 0.42 -2.56; Ti 2.01 2.46 -0.40; Ti -0.65 -3.11 -0.41; Ti -2.95 1.35 -0.42; Ti -0.57 2.52 -2.66; Ti 1.73 -1.94 -2.67"}}, {"site_under_the_outermost_atoms_Å": 3.1, "the_guest_lies": "in the site", "formation_energy_eV": {"rev-vdW-DF2": 0.12, "RPBE": 0.19, "BEEF-vdW": 0.18, "r²SCAN+rVV10": 0.19, "range": "0.07 eV, 41% of their mean size", "signs": "agree"}, "energy_over_that_at_5.1_Å_eV": {"rev-vdW-DF2": -0.06, "RPBE": -0.06, "BEEF-vdW": -0.06, "r²SCAN+rVV10": -0.07, "range": "0.01 eV, of values near zero", "signs": "agree"}, "in_rev-vdW-DF2": {"move_off_the_site_Å": 0.03, "height_over_the_clean_face's_outermost_atoms_Å": -3.12, "nearest_neighbours_Å": {"Si": [2.62, 2.63, 2.64, 2.66, 2.71, 2.82, 2.82], "Ti": [3.06, 3.21, 3.21, 3.25, 3.26, 3.3]}, "bader_charge_e": 1.27, "largest_move_of_a_film_atom_Å": 0.09, "it_and_its_neighbours_Å": "Sc 0.00 0.00 -3.12; Si -2.25 -1.31 -3.36; Si -0.61 2.48 -2.51; Si 2.63 0.05 -3.33; Si 0.15 -0.05 -5.78; Si 1.71 -2.02 -2.53; Si -2.07 0.47 -4.97; Si 0.26 -1.23 -0.59; Ti -0.34 1.24 -0.35; Ti -2.90 1.29 -2.66; Ti 2.01 2.45 -2.64; Ti -0.62 -3.16 -2.64; Ti -0.51 2.52 -5.12; Ti 1.78 -1.92 -5.12"}}, {"site_under_the_outermost_atoms_Å": 5.1, "the_guest_lies": "in the site", "formation_energy_eV": {"rev-vdW-DF2": 0.18, "RPBE": 0.25, "BEEF-vdW": 0.24, "r²SCAN+rVV10": 0.26, "range": "0.08 eV, 34% of their mean size", "signs": "agree"}, "in_rev-vdW-DF2": {"move_off_the_site_Å": 0.03, "height_over_the_clean_face's_outermost_atoms_Å": -5.11, "nearest_neighbours_Å": {"Si": [2.6, 2.62, 2.62, 2.62, 2.63, 2.75, 2.81], "Ti": [3.2, 3.22, 3.22, 3.24, 3.25, 3.28]}, "bader_charge_e": 1.26, "largest_move_of_a_film_atom_Å": 0.09, "it_and_its_neighbours_Å": "Sc 0.00 0.00 -5.11; Si -1.64 1.91 -5.75; Si -1.57 -2.09 -4.97; Si 0.85 -0.87 -7.43; Si 2.38 1.09 -4.93; Si -0.08 -0.07 -2.48; Si 0.67 -2.60 -5.74; Si 0.83 1.99 -3.31; Ti -0.76 1.04 -8.04; Ti -3.17 -0.18 -5.61; Ti 0.64 3.12 -5.60; Ti 2.91 -1.33 -5.61; Ti 0.50 -2.53 -3.13; Ti -1.76 1.93 -3.13"}}], "run_times": ["rev-vdW-DF2 single points on a crystal at several volumes in VASP, 3 runs (2 to 8 atoms): 442 to 549 s each on 16 vCPUs (AMD EPYC, Intel Xeon).", "RPBE single points on a crystal at several volumes in VASP, 3 runs (2 to 8 atoms): 56 to 211 s each on 16 vCPUs (AMD EPYC, Intel Xeon).", "BEEF-vdW single points on a crystal at several volumes in VASP, 3 runs (2 to 8 atoms): 542 to 589 s each on 16 vCPUs (AMD EPYC, Intel Xeon).", "r²SCAN+rVV10 single points on a crystal at several volumes in VASP, 3 runs (2 to 8 atoms): 160 to 863 s each on 16 vCPUs (AMD EPYC).", "a search with the learned potential PET-MAD, 5 runs (80 atoms): 40 to 83 s each on 16 vCPUs (AMD EPYC).", "rev-vdW-DF2 relaxation of a slab in VASP, with the learned potential PET-MAD choosing the steps, 6 runs (80 atoms): 752 to 3,090 s each on 16 vCPUs (AMD EPYC, Intel Xeon).", "rev-vdW-DF2 single point on a slab in VASP, with Bader's charges by critic2, 5 runs (80 atoms): 2,708 to 5,667 s each on 16 vCPUs (AMD EPYC, Intel Xeon).", "RPBE, BEEF-vdW and r²SCAN+rVV10 single points on a slab in VASP, 5 runs (80 atoms): 6,242 to 28,405 s each on 16 vCPUs (AMD EPYC, Intel Xeon).", "rev-vdW-DF2 test for spin in VASP, 5 runs (80 atoms): 1,394 to 8,621 s each on 16 vCPUs (AMD EPYC, Intel Xeon)."]}